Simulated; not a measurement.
{"material": "amorphous SiO₂/largely crystalline HfO₂ with an oxide layer of 75% Ga and 25% Y", "family": "dipole layers between amorphous silica and largely crystalline hafnia", "design": {"dopant": "Ga", "codopant": "Y", "share": 25}, "added_cations_1e14_per_cm2": {"Ga": 5.44, "Y": 1.81}, "method": "Learned potentials made this structure. NEP89 quenched the two films, and PET-MAD relaxed them, and then, with every mass set to 25 u, melted the middle of the stack at 5000 K, held it at 3200 K for 4.5 ps, cooled it to 1400 K in 9 ps and then to 100 K, and relaxed it. r²SCAN at 500 eV (PAW, Γ point, dipole correction) then relaxed it for up to 12 steps, towards 0.12 eV/Å. Atoms tagged 0 stayed where the potentials put them, and those tagged 2 moved as one body. The undoped stacks' and crystalline oxides' values were calculated beforehand in the DFT code, with the same PAW files. A threshold shift is the vacuum step of a blank, which is the same stack with a layer of HfO₂, less this stack's.", "check_against_measurements": "This method missed its check: for six elements, differences between mean shifts were 0.32 V off, where 0.25 was allowed and predicting no change gives 0.44. That supports a large change's direction, and not its size. The other quantities are unchecked. No measured shift was compared for Ga. Measured with Y alone, in other stacks: −0.14 V for 0.1 nm of its oxide, and −0.22 V for 0.7 nm (Zheng et al., IEEE Transactions on Electron Devices, 2022).", "limits": "There is no silicon channel, gate metal or fixed charge, and the layer was put at the interface by hand. The potentials have no explicit long-range electrostatics. PET-MAD's energies favour large dipoles more than r²SCAN's do, so it probably exaggerates differences between layers. The slab's free faces can set its gap. The melt's height is fixed by an assumed volume for each oxide, which the added thickness mostly repeats.", "note": "This is one small glass. Its step scatters from glass to glass by 0.6 to 1.2 V, depending on the layer, so only the mean of many is a prediction. A state's shares are as the DFT code divides it among the atoms, and another division would give other shares.", "zero_of_the_shifts": "The blank only adds HfO₂ to HfO₂, which should shift nothing, yet its vacuum step lies 0.26 ± 0.05 V from that of the stack with no layer, for an unknown cause. So the zero of these shifts is unsure by about that much, and those from the blank were mostly more negative than the measured ones. This layer's mean shift is negative from the blank and positive from the stack with no layer, so the calculation doesn't show which way it moves a threshold.", "threshold_shift_of_all_cells_V": {"mean": -0.03, "standard_error": 0.063, "cells": 128, "mean_from_the_stack_with_no_layer": 0.234}, "r2SCAN": {"vacuum_step_hafnia_less_silica_eV": -0.998, "slab_gap_eV": 3.928, "highest_filled_state_shares": {"Si": 0.0, "O": 0.93, "Hf": 0.03, "Ga": 0.0, "Y": 0.03}, "lowest_empty_state_shares": {"Si": 0.06, "O": 0.59, "Hf": 0.04, "Ga": 0.3, "Y": 0.02}, "threshold_shift_V": -0.542, "largest_force_left_eV_per_angstrom": 0.08, "dopants": {"Ga": {"effective_coordination_number": 3.71, "oxygen_bond_angstrom": 1.824, "share_of_its_oxygens_on_Si": 0.53, "share_of_its_oxygens_on_Hf": 0.24}, "Y": {"effective_coordination_number": 4.28, "oxygen_bond_angstrom": 2.226, "share_of_its_oxygens_on_Si": 0.12, "share_of_its_oxygens_on_Hf": 0.75}}, "Si_O_Si_bridges": 43, "oxygens_on_one_Si": 10, "O_O_bonds": 0}, "structure_from_the_learned_potentials": {"cell_angstrom": [10.5, 10.5, 29.0], "elements": "Si O Si O O O O Si Si Si O Si Si O O O O O Si O O O Si Si O O Si O O Si Si O Si O O O O O Si O O Si O O O O O Si Si O O O O Si Si O O O O O O Si Si O O O O Si O Si O O O Hf Hf O Hf Hf O Hf Hf O O O O O O O O O Hf Hf Hf O O O O O O O Hf Hf Hf Hf O O O O Hf O O O Hf O O Hf O O O O O Hf O O O O O Hf O O O O Hf O Hf Hf Hf Hf O O O O O Hf O Ga Y O O Ga Ga Ga O O O O Y Ga O Ga O O O O", "tags": "11111001000011011001110101010110000100111000010100101100000111001011101122211121121121111122211112121112121211111212221211212212111211111211122111111111111111111111", "positions_angstrom": [[6.467, 6.837, 9.691], [9.281, 9.01, 12.013], [0.765, 3.93, 10.539], [3.214, 1.572, 12.152], [7.288, 0.328, 9.949], [4.228, 0.771, 6.02], [3.615, 0.023, 8.374], [0.083, 6.733, 10.143], [8.544, 1.323, 6.136], [1.654, 8.799, 6.64], [7.317, 7.693, 6.117], [6.32, 3.353, 6.172], [7.827, 8.26, 11.937], [7.132, 3.084, 10.088], [10.498, 6.438, 8.561], [7.848, 7.022, 13.017], [6.525, 5.651, 10.733], [3.289, 8.769, 6.471], [4.272, 9.977, 6.989], [7.147, 8.097, 10.456], [8.958, 9.934, 18.391], [9.698, 9.124, 15.371], [1.027, 1.058, 5.851], [5.791, 3.129, 9.149], [3.034, 5.487, 8.037], [4.67, 2.274, 9.98], [7.544, 6.204, 6.759], [0.689, 8.212, 10.504], [8.376, 9.32, 8.0], [4.598, 2.193, 11.596], [8.307, 3.04, 11.194], [3.107, 3.1, 7.146], [0.102, 6.146, 6.981], [7.594, 2.522, 5.587], [7.888, 10.376, 5.72], [0.935, 5.522, 10.787], [9.104, 5.886, 6.452], [1.35, 9.315, 8.182], [2.386, 0.282, 11.629], [9.858, 10.474, 9.849], [3.452, 5.511, 10.74], [2.081, 4.222, 7.681], [1.308, 1.248, 7.456], [0.946, 4.78, 6.674], [2.177, 1.953, 5.073], [9.69, 3.465, 10.498], [8.712, 1.345, 7.78], [7.115, 0.491, 11.579], [7.343, 9.203, 6.72], [6.665, 4.953, 6.179], [4.846, 3.651, 12.297], [1.139, 9.95, 5.593], [5.786, 1.239, 12.074], [4.073, 5.699, 9.278], [8.544, 0.18, 8.904], [5.803, 9.532, 7.112], [6.145, 2.661, 7.65], [0.892, 7.412, 6.331], [7.179, 6.339, 8.338], [8.351, 1.56, 11.908], [1.437, 3.619, 9.098], [10.436, 9.548, 11.056], [2.012, 0.276, 8.568], [4.918, 3.121, 5.335], [1.955, 0.647, 10.11], [10.025, 1.533, 5.491], [1.984, 9.766, 14.656], [1.157, 3.903, 13.5], [5.15, 4.553, 8.914], [3.613, 2.255, 5.846], [4.904, 7.106, 9.244], [7.004, 9.615, 12.432], [1.981, 9.707, 22.078], [8.987, 8.036, 23.209], [0.248, 5.599, 21.6], [0.299, 6.311, 19.544], [9.01, 2.712, 20.943], [1.825, 2.486, 16.719], [8.996, 4.61, 22.106], [3.821, 5.716, 17.698], [5.473, 8.063, 19.528], [7.238, 6.791, 23.336], [5.405, 1.894, 19.121], [7.304, 1.171, 20.787], [5.485, 1.644, 22.783], [1.909, 1.835, 18.872], [0.59, 0.833, 16.736], [7.014, 3.93, 16.482], [2.294, 4.371, 17.553], [3.789, 1.753, 16.929], [3.728, 0.308, 22.616], [7.229, 0.308, 22.627], [5.484, 8.044, 23.202], [3.694, 9.025, 19.9], [3.724, 3.663, 20.606], [2.034, 9.743, 18.174], [10.27, 4.756, 13.591], [3.739, 9.23, 23.919], [7.214, 6.375, 19.679], [8.988, 1.64, 22.799], [0.227, 0.396, 18.804], [5.512, 2.783, 17.304], [3.707, 0.392, 18.835], [3.748, 5.603, 21.599], [3.671, 6.396, 19.702], [1.986, 1.644, 22.781], [8.886, 4.815, 17.943], [1.976, 7.137, 21.402], [7.078, 5.724, 17.64], [3.625, 1.097, 20.757], [9.08, 1.951, 18.874], [7.216, 9.026, 19.972], [1.982, 2.69, 20.953], [5.498, 4.616, 22.096], [4.58, 5.418, 15.921], [0.226, 0.306, 22.626], [5.478, 7.136, 21.396], [3.737, 6.789, 23.339], [10.477, 6.675, 16.159], [0.233, 9.226, 23.927], [7.935, 4.13, 12.406], [7.233, 0.389, 18.889], [7.227, 9.229, 23.927], [7.204, 6.663, 15.658], [1.997, 4.614, 22.097], [0.238, 6.785, 23.345], [7.259, 3.685, 20.57], [7.252, 5.6, 21.598], [0.256, 3.701, 20.528], [8.971, 1.972, 15.197], [0.124, 3.531, 16.864], [5.486, 9.709, 22.067], [8.69, 2.833, 16.906], [0.265, 8.966, 19.756], [0.341, 5.404, 17.654], [8.907, 8.052, 19.511], [5.502, 2.768, 21.024], [1.983, 8.039, 23.207], [5.363, 4.49, 18.364], [7.044, 1.48, 17.182], [0.228, 1.124, 20.768], [8.99, 7.133, 21.401], [8.981, 9.703, 22.081], [2.026, 7.935, 19.502], [5.462, 9.934, 18.399], [6.284, 4.95, 12.314], [1.223, 8.668, 16.29], [8.458, 7.409, 17.709], [5.149, 6.034, 13.222], [8.813, 7.612, 15.88], [5.447, 6.71, 14.955], [3.435, 9.14, 13.794], [9.204, 6.527, 10.946], [5.427, 7.124, 17.798], [0.824, 10.465, 12.139], [2.373, 4.956, 13.694], [10.359, 0.614, 14.538], [3.633, 5.187, 12.486], [1.286, 3.286, 11.943], [9.111, 5.688, 12.586], [1.338, 2.657, 14.58], [2.136, 7.061, 17.646], [3.285, 9.5, 12.029], [4.466, 8.245, 14.881]]}, "structure_after_r2SCAN": {"cell_angstrom": [10.5, 10.5, 29.0], "elements": "Si O Si O O O O Si Si Si O Si Si O O O O O Si O O O Si Si O O Si O O Si Si O Si O O O O O Si O O Si O O O O O Si Si O O O O Si Si O O O O O O Si Si O O O O Si O Si O O O Hf Hf O Hf Hf O Hf Hf O O O O O O O O O Hf Hf Hf O O O O O O O Hf Hf Hf Hf O O O O Hf O O O Hf O O Hf O O O O O Hf O O O O O Hf O O O O Hf O Hf Hf Hf Hf O O O O O Hf O Ga Y O O Ga Ga Ga O O O O Y Ga O Ga O O O O", "tags": "11111001000011011001110101010110000100111000010100101100000111001011101122211121121121111122211112121112121211111212221211212212111211111211122111111111111111111111", "positions_angstrom": [[6.447, 6.882, 9.671], [9.238, 9.059, 11.984], [0.648, 3.97, 10.472], [3.131, 1.729, 12.136], [7.289, 0.377, 9.935], [4.228, 0.771, 6.02], [3.615, 0.023, 8.374], [0.066, 6.778, 10.133], [8.544, 1.323, 6.136], [1.654, 8.799, 6.64], [7.317, 7.693, 6.117], [6.32, 3.353, 6.172], [7.764, 8.358, 11.907], [7.036, 3.107, 10.102], [10.498, 6.438, 8.561], [7.767, 7.124, 12.989], [6.471, 5.719, 10.74], [3.289, 8.769, 6.471], [4.272, 9.977, 6.989], [7.092, 8.167, 10.43], [8.293, 10.282, 18.201], [9.065, 9.451, 15.169], [1.027, 1.058, 5.851], [5.736, 3.165, 9.125], [3.034, 5.487, 8.037], [4.574, 2.361, 9.944], [7.544, 6.204, 6.759], [0.68, 8.248, 10.524], [8.376, 9.32, 8.0], [4.539, 2.281, 11.566], [8.221, 3.142, 11.178], [3.107, 3.1, 7.146], [0.102, 6.146, 6.981], [7.594, 2.522, 5.587], [7.888, 10.376, 5.72], [0.881, 5.546, 10.788], [9.104, 5.886, 6.452], [1.35, 9.315, 8.182], [2.272, 0.457, 11.607], [9.859, 10.486, 9.816], [3.404, 5.512, 10.671], [2.081, 4.222, 7.681], [1.308, 1.248, 7.456], [0.946, 4.78, 6.674], [2.177, 1.953, 5.073], [9.557, 3.576, 10.394], [8.712, 1.345, 7.78], [7.064, 0.58, 11.547], [7.343, 9.203, 6.72], [6.665, 4.953, 6.179], [4.825, 3.722, 12.278], [1.139, 9.95, 5.593], [5.715, 1.299, 12.005], [4.077, 5.732, 9.247], [8.544, 0.18, 8.904], [5.803, 9.532, 7.112], [6.145, 2.661, 7.65], [0.892, 7.412, 6.331], [7.179, 6.339, 8.338], [8.301, 1.655, 11.916], [1.381, 3.639, 9.07], [10.408, 9.588, 11.05], [2.012, 0.276, 8.568], [4.918, 3.121, 5.335], [1.937, 0.773, 10.063], [10.025, 1.533, 5.491], [1.502, 9.931, 14.572], [0.975, 3.952, 13.388], [5.173, 4.612, 8.858], [3.613, 2.255, 5.846], [4.889, 7.147, 9.206], [6.975, 9.718, 12.414], [1.311, 10.065, 21.875], [8.317, 8.394, 23.005], [-0.422, 5.957, 21.397], [-0.341, 6.655, 19.34], [8.337, 3.07, 20.75], [1.186, 2.792, 16.621], [8.327, 4.968, 21.902], [3.185, 6.047, 17.52], [4.825, 8.413, 19.314], [6.568, 7.149, 23.133], [4.756, 2.242, 18.91], [6.634, 1.532, 20.584], [4.816, 2.002, 22.579], [1.234, 2.18, 18.697], [-0.09, 1.142, 16.574], [6.403, 4.271, 16.291], [1.654, 4.703, 17.4], [3.147, 2.082, 16.773], [3.058, 0.666, 22.412], [6.56, 0.666, 22.424], [4.815, 8.402, 22.998], [3.052, 9.378, 19.714], [3.05, 4.028, 20.403], [1.383, 10.094, 18.014], [10.204, 4.946, 13.496], [3.07, 9.588, 23.715], [6.568, 6.745, 19.482], [8.318, 1.998, 22.595], [-0.449, 0.73, 18.634], [4.863, 3.156, 17.086], [3.069, 0.741, 18.646], [3.078, 5.96, 21.395], [3.016, 6.751, 19.496], [1.317, 2.002, 22.577], [8.275, 5.118, 17.779], [1.306, 7.495, 21.198], [6.48, 6.04, 17.486], [2.974, 1.466, 20.557], [8.421, 2.296, 18.679], [6.548, 9.39, 19.771], [1.313, 3.053, 20.767], [4.828, 4.974, 21.892], [3.986, 5.586, 15.778], [-0.443, 0.664, 22.422], [4.808, 7.494, 21.193], [3.068, 7.147, 23.136], [9.852, 6.975, 15.935], [-0.437, 9.584, 23.724], [7.862, 4.234, 12.378], [6.564, 0.748, 18.685], [6.557, 9.587, 23.724], [6.662, 6.895, 15.515], [1.327, 4.972, 21.894], [-0.432, 7.143, 23.142], [6.592, 4.049, 20.369], [6.583, 5.958, 21.395], [-0.413, 4.056, 20.33], [8.351, 2.323, 14.974], [-0.5, 3.879, 16.6], [4.817, 10.067, 21.863], [8.062, 3.162, 16.703], [-0.392, 9.314, 19.569], [-0.289, 5.73, 17.453], [8.247, 8.415, 19.315], [4.831, 3.125, 20.816], [1.314, 8.397, 23.004], [4.742, 4.828, 18.206], [6.393, 1.837, 16.973], [-0.447, 1.484, 20.576], [8.321, 7.491, 21.197], [8.311, 10.061, 21.878], [1.379, 8.288, 19.307], [4.804, 10.275, 18.184], [6.204, 5.081, 12.348], [0.537, 9.002, 16.155], [7.864, 7.744, 17.512], [4.961, 6.146, 13.137], [8.211, 7.913, 15.662], [4.935, 6.856, 14.861], [2.979, 9.313, 13.8], [9.153, 6.612, 10.88], [4.795, 7.442, 17.59], [0.713, 10.617, 12.062], [2.297, 4.845, 13.606], [9.728, 0.949, 14.377], [3.53, 5.186, 12.41], [1.073, 3.263, 11.872], [9.014, 5.809, 12.516], [0.914, 2.735, 14.483], [1.5, 7.399, 17.446], [3.125, 9.66, 12.037], [4.051, 8.412, 14.809]]}, "run_times": ["melt and quench of 2 cells with the learned potential PET-MAD, 64 runs (164 atoms): 2,656 to 9,174 s each on 4 vCPUs (AMD EPYC, Intel Xeon).", "r²SCAN relaxation, 128 runs (164 atoms): 116 to 869 s each on 16 vCPUs (AMD EPYC, Intel Xeon).", "HSE06 single point, 4 runs (164 atoms): 796 to 1,583 s each on 16 vCPUs (Intel Xeon)."]}